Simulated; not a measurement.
{"formula": "ScMn2C2", "space_group": "Fddd", "property": "core-level shift in X-ray photoemission", "of": {"line": "C 1s", "reference": "graphite, in space group 194"}, "method": {"name": "r²SCAN without spin–orbit coupling, with a core electron lifted to the Fermi level on one atom in a supercell of 40 atoms, and the valence electrons relaxed (ΔSCF). Our own script subtracts the reference crystal's result", "program": "VASP 6.6.1", "known_error": "Our only tests on magnets were ten lines of Fe, Co, Ni, NiO, Co₃Sn₂S₂, CuBi₂O₄ and VN (to which r²SCAN gives moments), of which divalent Cu's lay 1.5 eV below the measured one, and the others from 0.7 below to 0.4 above, while in ionic oxides without moments most lines were about 1 eV too high."}, "notes": ["A positive shift is a higher binding energy than the reference's. The initial-state part is from the level's depth in the ground state, and the screening part is positive where the hole is screened less well than in the reference. Satellites, vibrations and surfaces are left out.", "The level's depth is from the crystal's own cell, and the screening part from two runs of the supercell with the same settings, with the hole and without. There the hole's atom is a species of its own, and the others may have softer PAW files.", "The reference was calculated at its measured structure.", "The remaining notes are on the crystal's structure and ground state.", "r²SCAN can give a metal moments that are too large, or that the real one lacks, and can choose the wrong order."], "structure": {"origin_choice": 2, "cell": {"a": 6.29, "b": 8.095, "c": 8.457}, "sites": [["Sc", "8a", 0.125, 0.125, 0.125], ["Mn", "16g", 0.125, 0.125, 0.4883], ["C", "16f", 0.125, 0.4157, 0.125]], "relaxed_in": "r²SCAN", "starting_structure": "a calculated one, made by putting other elements into a structure from the Materials Project or the Crystallography Open Database and relaxing it with the learned potential PET-OMat"}, "values": {"binding_energy_from_the_fermi_level_eV": 283.02, "binding_energy_shift_eV": -1.38, "initial_state_part_eV": -0.08, "screening_part_eV": -1.3, "counted_from": "the Fermi level", "reference_counted_from": "the Fermi level"}, "ground_state": {"method": "r²SCAN", "program": "our DFT code", "energy_above_hull_meV_per_atom": 84, "magnetic_order": "ferromagnetic"}, "notes_on_the_results": {"notes": ["The spins were started in the crystal's ferromagnetic order. The reference, graphite, is calculated with no moments allowed, so any shift includes what the moments themselves do."]}, "run_times": {"this_property": ["VASP, r²SCAN ground state with its core levels, 2 runs: 23 s (4 atoms, 7,290 k-points) and 6.7 min (10 atoms, 768 k-points, spin-polarised) on 16 vCPUs (AMD EPYC).", "VASP, r²SCAN ΔSCF core-level binding energy from a ground state and a core-hole run, 2 runs: 6.3 min (96 atoms, 48 k-points) and 32 min (40 atoms, 72 k-points, spin-polarised) on 16 vCPUs (AMD EPYC).", "Together these used 12 vCPU-hours.", "Its runs, timed or not, include those on its reference."]}}